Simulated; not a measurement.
{"formula": "BeAl2S4", "space_group": "I-4", "property": "relaxed structure and formation energy", "method": {"name": "r²SCAN", "program": "dft", "known_error": "On compounds other than oxides and halides in our tests, it missed measured formation enthalpies by 0.06 eV per atom and volumes by 1.6% on average. Its competing phases and elements may have used any of our builds. Put on one zero, their energies agreed within 0.13 meV per atom in nine of ten, but about one magnetic run in fifty ended in another state."}, "notes": ["A learned potential took the relaxation's first steps, and DFT finished it. No distortion of lower symmetry was looked for, except any that an order of spins or orbitals brings, so the crystal may be unstable against one.", "The hull is built from a list of measured and predicted phases of these elements, in the same method. Most of those were relaxed by a learned potential and then loosely by DFT, which in a few left the potential's cell as it was.", "A label such as Al1 counts that element's sites, in the structure's order.", "The formation energy is relative to hcp Be, fcc Al and orthorhombic S₈.", "The gap in r²SCAN is typically 20 to 30% too narrow, by our tests."], "values": {"formation_energy_eV_per_atom": -1.241, "energy_above_hull_meV_per_atom": 8, "cohesive_energy_eV_per_atom": 4.5, "band_gap_eV": 3.37, "gap_is_direct": false, "least_direct_gap_eV": 3.42, "density_g_per_cm3": 2.37, "volume_Å3_per_atom": 19.14, "magnetic_order": "none", "dimensions_of_bonding": 3, "is_polar": false, "nearest_neighbours_Å": {"Be–S": 2.14, "Al–S": 2.26}, "neighbours": {"Be": "4 S at 2.14 Å [BeS₄ tetrahedron]", "Al1": "4 S at 2.27 Å [AlS₄ tetrahedron]", "Al2": "4 S at 2.26 Å [AlS₄ tetrahedron]", "S": "1 Be at 2.14 Å and 2 Al at 2.26 and 2.27 Å"}, "shortest_distances_of_other_pairs_Å": {"Be–Al": 3.61, "Al–Al": 3.62}, "lowest_mixture_of_other_formulas": [{"formula": "Al2S3", "space_group": "I4_1/amd", "share_of_atoms": 0.714, "formation_energy_eV_per_atom": -1.244, "structure_is_from": "the Materials Project"}, {"formula": "BeS", "space_group": "F-43m", "share_of_atoms": 0.286, "formation_energy_eV_per_atom": -1.222, "structure_is_from": "the Materials Project"}], "energy_above_that_mixture_meV_per_atom": -3}, "structure": {"cell": {"a": 5.099, "c": 10.307}, "sites": [["Be", "2a", 0, 0, 0], ["Al", "2b", 0, 0, 0.5], ["Al", "2c", 0, 0.5, 0.25], ["S", "8g", 0.2347, 0.2435, 0.8772]], "relaxed_in": "r²SCAN", "before_relaxation": {"source": "a calculated one from the Open Quantum Materials Database", "space_group": "I-4", "cell": {"a": 5.104, "c": 10.351}, "sites": [["Be", "2a", 0, 0, 0], ["Al", "2b", 0, 0, 0.5], ["Al", "2c", 0, 0.5, 0.25], ["S", "8g", 0.2322, 0.2436, 0.877]]}}, "notes_on_the_results": {"notes": ["Through its 4 S, Be shares corners with 8 Al. Through its 4 S, each Al shares corners with 4 Be and 4 Al (Al–S–Al 106°).", "The crystal lies 8 meV per atom above another structure of this formula, one from OQMD in space group I-42m. That structure has a formation energy of −1.249 eV per atom and 19.2 Å³ per atom, and is listed with 7 atoms in its primitive cell. On its own mesh of k-points, that structure's gap is 3.4 eV in r²SCAN.", "No moments survive from a start with parallel spins.", "The band gap is indirect, from the zone-boundary point k = (0.5, 0.5, 0) to Γ. The least direct gap lies at Γ. Here k is in the reciprocal axes of the conventional cell."]}, "run_times": {"relaxation_and_ground_state": ["The learned potential PET-MAD, first guess at the structure, which DFT may not use (7 atoms): 8 s on 4 vCPUs (AMD EPYC).", "r²SCAN single point, 2 runs (7 atoms): 7 s (75 k-points, spin-polarised) and 8 s (300 k-points) on 4 vCPUs (Intel Xeon).", "r²SCAN relaxation (7 atoms, 75 k-points, 4 steps): 7 s on 4 vCPUs (Intel Xeon).", "r²SCAN single point with band energies, 2 runs (7 atoms, 75 k-points): 8 s (bands at 29 k-points) and 19 s (bands at 81 k-points) on 4 vCPUs (Intel Xeon).", "Together these used 3.8 vCPU-minutes."]}}